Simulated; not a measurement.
{"formula": "Cu2MnZrS4", "space_group": "I-42m", "property": "relaxed structure and formation energy", "method": {"name": "r²SCAN", "program": "dft", "known_error": "On compounds other than oxides and halides in our tests, it missed measured formation enthalpies by 0.06 eV per atom and volumes by 1.6% on average. Its competing phases and elements may have used any of our builds. Put on one zero, their energies agreed within 0.13 meV per atom in nine of ten, but about one magnetic run in fifty ended in another state."}, "notes": ["A learned potential took the relaxation's first steps, and DFT finished it. No distortion of lower symmetry was looked for, except any that an order of spins or orbitals brings, so the crystal may be unstable against one.", "The hull is built from a list of measured and predicted phases of these elements, in the same method. Most of those were relaxed by a learned potential and then loosely by DFT, which in a few left the potential's cell as it was.", "In our tests the cohesive energies of 22 transition metals missed by 0.4 eV per atom on average, and a compound carries its elements' errors in proportion.", "Its gap is called direct or indirect in the zone of the magnetic cell, which is twice as large as the crystal's primitive cell and folds its bands.", "r²SCAN can choose the wrong magnetic order, or give one to a crystal that really has none."], "caution": "Some of these results are doubtful; see the notes after them.", "values": {"formation_energy_eV_per_atom": -0.994, "energy_above_hull_meV_per_atom": 61, "cohesive_energy_eV_per_atom": 4.56, "band_gap_eV": 1.42, "gap_is_direct": true, "least_direct_gap_eV": 1.42, "density_g_per_cm3": 4.1, "volume_Å3_per_atom": 20.32, "magnetic_order": "antiferromagnetic", "kind_of_order_is_decided_in_this_method": true, "net_moment_μB_per_formula_unit": 0.0, "dimensions_of_bonding": 3, "is_polar": false, "nearest_neighbours_Å": {"Cu–S": 2.31, "Mn–S": 2.4, "Zr–S": 2.43}, "neighbours": {"Cu": "4 S at 2.31 Å [CuS₄ tetrahedron, angles 107 to 115°]", "Mn": "4 S at 2.40 Å [MnS₄ tetrahedron]", "Zr": "4 S at 2.43 Å [ZrS₄ tetrahedron]", "S": "2 Cu at 2.31 Å, 1 Mn at 2.40 Å and 1 Zr at 2.43 Å"}, "shortest_distances_of_other_pairs_Å": {"Cu–Mn": 3.84, "Cu–Zr": 3.84, "Cu–Cu": 3.9, "Mn–Zr": 3.9}, "lowest_mixture_of_other_formulas": [{"formula": "Cu2ZrS3", "space_group": "C2/m", "share_of_atoms": 0.75, "formation_energy_eV_per_atom": -1.032, "structure_is_by_analogy": true}, {"formula": "MnS", "space_group": "F-43m", "share_of_atoms": 0.25, "formation_energy_eV_per_atom": -1.12, "structure_is_from": "the Materials Project"}], "energy_above_that_mixture_meV_per_atom": 61}, "structure": {"cell": {"a": 5.51, "c": 10.707}, "sites": [["Cu", "4d", 0, 0.5, 0.25], ["Mn", "2a", 0, 0, 0], ["Zr", "2b", 0, 0, 0.5], ["S", "8i", 0.2472, 0.2472, 0.1336]], "relaxed_in": "r²SCAN", "before_relaxation": {"source": "a calculated one from the Alexandria database", "space_group": "I-42m", "cell": {"a": 5.513, "c": 10.792}, "sites": [["Cu", "4d", 0, 0.5, 0.25], ["Mn", "2a", 0, 0, 0], ["Zr", "2b", 0, 0, 0.5], ["S", "8i", 0.245, 0.245, 0.1327]]}}, "notes_on_the_results": {"notes": ["Through its 4 S, Cu shares corners with 4 Cu (Cu–S–Cu 115°), 4 Mn and 4 Zr. Through its 4 S, Mn shares corners with 8 Cu and 4 Zr. Through its 4 S, Zr shares corners with 8 Cu and 4 Mn.", "The formation energy is relative to fcc Cu, antiferromagnetic δ-Mn (lower in r²SCAN than its usual form), ω-Zr (lower in r²SCAN than its usual form) and orthorhombic S₈.", "The MnS in the mixture lies 45 meV per atom below its usual form, which is in space group Fm-3m (COD 9008675).", "Another structure of this formula, one from the Materials Project in space group P1, lies 55 meV per atom above the crystal.", "Without a U, the gap in r²SCAN of a compound with moments on an open d shell can be several times too narrow."]}, "run_times": {"relaxation_and_ground_state": ["The learned potential PET-OMat, first guess at the structure, which DFT may not use (8 atoms): 10 s on 4 vCPUs (AMD EPYC).", "r²SCAN single point, 9 runs (spin-polarised): from 6 s (8 atoms, 36 k-points, light settings) to 28 s (8 atoms, 256 k-points) on 4 vCPUs, summing to 1.9 min.", "r²SCAN single point, 2 runs (16 atoms, 128 k-points, spin-polarised): 19 to 31 s each on 16 vCPUs (Intel Xeon).", "r²SCAN relaxation (8 atoms, 75 k-points, spin-polarised, 5 steps): 11 s on 4 vCPUs (AMD EPYC).", "r²SCAN single point with band energies, 2 runs (16 atoms, 128 k-points, spin-polarised): 31 s (bands at 5 k-points) and 59 s (bands at 77 k-points) on 16 vCPUs (Intel Xeon).", "Together these used 47 vCPU-minutes."]}}